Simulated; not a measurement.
{"formula": "LiCrP2Se6", "space_group": "C2", "property": "electric field gradients and quadrupole couplings", "method": {"name": "r²SCAN+rVV10", "program": "dft", "known_error": "In our tests on 74 crystals, none a known magnet or with a U, 83 quadrupole couplings lay typically 10% from the measured ones, but small ones can be far off, and in four salts with nearly degenerate d orbitals Fe's Mössbauer splittings were mostly 1.6 to 3 times too large."}, "notes": ["The gradients are for atoms at rest. Vzz is the tensor's principal value of largest size. A coupling is the size of eQVzz/h, for the isotope's tabulated quadrupole moment Q (Stone, IAEA, INDC(NDS)-0833, 2021). A site's number counts its element's sites in the structure's order.", "The gradients are those of the magnetic state, whose order, uneven filling of the orbitals or slight distortion can give a site a gradient or an asymmetry that the structure's symmetry forbids. Where it makes a site's atoms differ, the largest is given. An NQR line leaves out the hyperfine field of that order, which would split it.", "The remaining notes are on the crystal's structure and ground state.", "Without a U, the gap in r²SCAN+rVV10 of a compound with moments on an open d shell can be several times too narrow.", "r²SCAN+rVV10 can choose the wrong magnetic order, or give one to a crystal that really has none."], "caution": "Some of these results are doubtful; see the notes after them.", "structure": {"cell": {"a": 6.25, "b": 10.829, "c": 7.012, "beta": 106.65}, "sites": [["Li", "2a", 0, 0, 0], ["Cr", "2a", 0, 0.6658, 0], ["P", "4c", 0.0526, 0.3328, 0.1627], ["Se", "4c", 0.2306, 0.5087, 0.2487], ["Se", "4c", 0.2325, 0.669, 0.7534], ["Se", "4c", 0.2395, 0.8204, 0.2468]], "relaxed_in": "r²SCAN+rVV10", "starting_structure": "a calculated one, made by putting other elements into a structure from the Materials Project or the Crystallography Open Database and relaxing it with the learned potential PET-OMat"}, "values": {"sites": {"Li": {"Vzz_1e21_V_per_m2": -0.016, "asymmetry": 0.32, "Vzz_axis": "at 51° to its shortest bond (to Se)", "isotope": "7Li", "quadrupole_coupling_size_MHz": 0.016, "highest_NQR_line_MHz": 0.008}, "Cr": {"Vzz_1e21_V_per_m2": -0.35, "asymmetry": 0.45, "isotope": "53Cr", "quadrupole_coupling_size_MHz": 1.28, "highest_NQR_line_MHz": 0.663}, "P": {"Vzz_1e21_V_per_m2": -0.142, "asymmetry": 0.93}, "Se1": {"Vzz_1e21_V_per_m2": 45.1, "asymmetry": 0.4}, "Se2": {"Vzz_1e21_V_per_m2": 45.3, "asymmetry": 0.41}, "Se3": {"Vzz_1e21_V_per_m2": 45.0, "asymmetry": 0.4}}}, "ground_state": {"method": "r²SCAN+rVV10", "program": "dft", "energy_above_hull_meV_per_atom": 0, "magnetic_order": "ferromagnetic", "kind_of_order_is_decided_in_this_method": false}, "notes_on_the_results": {"notes": ["Where the asymmetry is near 1, Vzz's sign and axis say little.", "The remaining notes are on the crystal's structure and ground state.", "The magnetic order is undecided, since the lowest states are too close to rank with confidence.", "The gap depends on the order: in r²SCAN+rVV10 and on the same k-points, another state, with opposed spins and no net moment, has a gap that is 0.20 eV wider."]}, "run_times": {"this_property": ["r²SCAN+rVV10 single point with electric field gradients (10 atoms, 192 k-points, spin-polarised): 45 s on 16 vCPUs (Intel Xeon)."]}}